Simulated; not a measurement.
{"formula": "SiO2", "space_group": "R-3m", "property": "elastic stiffness", "method": {"name": "r²SCAN, from the stresses under strains of about 1% with the atoms relaxed, at 0 K", "program": "dft", "known_error": "In our tests of r²SCAN on semiconductors and insulators without moments, the bulk modulus was typically 6% from the measured one (167 crystals), and the shear modulus 4%, mostly too high (57)."}, "notes": ["The constants are the independent ones, in Voigt's notation, with x along a and y in the plane of a and b.", "The first three moduli are a polycrystal's, as Hill's means of Reuss's and Voigt's bounds, and they give the sound speeds and the Debye temperature. The hydrostatic bulk modulus is a single crystal's, in the limit of zero pressure. The minimum conductivity is Cahill's estimate of what vibrations alone would carry in the same solid fully disordered, at high temperature, and isn't the crystal's.", "An elastically stable crystal can still have unstable vibrations.", "The remaining notes are on the crystal's structure and ground state.", "The gap in r²SCAN is typically 20 to 30% too narrow, by our tests."], "caution": "The crystal's structure or ground state is in some doubt; see the notes after the results.", "values": {"bulk_modulus_GPa": 67.8, "shear_modulus_GPa": 16.1, "young_modulus_GPa": 44.7, "poisson_ratio": 0.39, "elastically_stable": true, "elastic_constants_GPa": {"C11": 98.3, "C12": 64.5, "C13": 62.5, "C33": 64.7, "C44": 25.4, "C14": 3.7}, "density_g_per_cm3": 1.51, "hydrostatic_bulk_modulus_GPa": 64.5, "bulk_modulus_bounds_GPa": [64.5, 71.1], "shear_modulus_bounds_GPa": [13.8, 18.3], "universal_anisotropy_index": 1.7, "bulk_over_shear_modulus": 4.22, "young_moduli_along_x_y_z_GPa": [36.8, 36.8, 16.7], "linear_compressibilities_along_x_y_z_per_TPa": [0.81, 0.81, 13.9], "longitudinal_sound_speed_km_per_s": 7.68, "transverse_sound_speed_km_per_s": 3.26, "mean_sound_speed_km_per_s": 3.69, "debye_temperature_K": 392, "minimum_lattice_thermal_conductivity_W_per_m_K": 1.0}, "measured": ["Measured on SiO2 (amorphous): Debye temperature 495 K (from elastic constants, from low-temperature elastic constants).", "Measured on SiO2 (α, P3121): Debye temperature 572 K (calorimetric, from low-temperature specific heat).", "Measured on SiO2 (amorphous, fused quartz): Debye temperature 496 K (from elastic constants, ultrasonic).", "Measured on SiO2 (amorphous): Poisson's ratio 0.17 (glass).", "Measured on SiO2 (amorphous): Poisson's ratio 0.17.", "Measured on SiO2 (amorphous, vitreous): Poisson's ratio 0.17 (298 K).", "Measured on SiO2 (amorphous, fused quartz): Young's modulus 73 GPa.", "Measured on SiO2 (amorphous, vitreous): Young's modulus 73 GPa (298 K).", "Measured on SiO2 (amorphous): Young's modulus 73 GPa (bulk).", "Measured on SiO2 (rutile-type (stishovite), P42/mnm): bulk modulus 309.9 GPa (300 K, X-ray diffraction in diamond anvil cell).", "Measured on SiO2 (α-quartz): bulk modulus 37.8 GPa (298 K, adiabatic, isotropic average).", "Measured on SiO2 (amorphous, fused silica): bulk modulus 38 GPa.", "Measured on SiO2 (hexagonal quartz-like): density 2.65 g/cm³.", "Measured on SiO2 (amorphous, fused quartz glass): density 2.2 g/cm³ (293 K).", "Measured on SiO2 (amorphous, fused silica): density 2.21 g/cm³ (298 K).", "Measured on SiO2 (amorphous): longitudinal speed of sound 5968 m/s (293 K, fused silica).", "Measured on SiO2 (amorphous, fused quartz): longitudinal speed of sound 5.96 km/s.", "Measured on SiO2 (phase not stated): longitudinal speed of sound 5.9 km/s (ceramic, density 2.63 g/cm3, plate impact tests).", "Measured on SiO2 (C2/c): mean speed of sound 5.042 km/s (measured elastic constants).", "Measured on SiO2 (amorphous): shear modulus 32 GPa (293 K).", "Measured on SiO2 (amorphous, glass): shear modulus 31 GPa.", "Measured on SiO2 (amorphous, vitreous): shear modulus 31.5 GPa.", "Measured on SiO2 (amorphous): transverse speed of sound 3.76 km/s.", "Measured on SiO2 (amorphous): transverse speed of sound 3.78 km/s (290 K)."], "structure": {"cell": {"a": 13.601, "c": 14.837}, "sites": [["Si", "36i", 0.0001, 0.2287, 0.1043], ["O", "18f", 0.2624, 0, 0], ["O", "18g", 0.3527, 0, 0.5], ["O", "18h", 0.099, 0.901, 0.8788], ["O", "18h", 0.1201, 0.8799, 0.1304]], "relaxed_in": "r²SCAN", "starting_structure": "a calculated one from the Materials Project"}, "ground_state": {"method": "r²SCAN", "program": "dft", "energy_above_hull_meV_per_atom": 21, "magnetic_order": "none"}, "notes_on_the_results": {"notes": ["The remaining notes are on the crystal's structure and ground state.", "The crystal lies 21 meV per atom above another structure of this formula, a measured one (COD 9005017) in space group P3_221."]}, "run_times": {"this_property": ["r²SCAN relaxation in a fixed cell for the elastic constants, 5 runs (36 atoms, 32 k-points): from 21 s (5 steps) to 65 s (9 steps) on 16 vCPUs (AMD EPYC), summing to 3.6 min."]}}